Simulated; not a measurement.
{"material": "amorphous Si₀.₈Ga₀.₂O₁.₃₈N₀.₃₅ on Ga₂AsSb", "family": "amorphous insulators on silicon, germanium and other cubic channels", "design": {"channel": "Ga2AsSb", "host": "Si", "guest": "Ga", "share": 0.2, "nitrogen": 0.2}, "what": "one periodic stack of amorphous Si₀.₈Ga₀.₂O₁.₃₈N₀.₃₅ and Ga₂AsSb(001), with two interfaces", "formula": "Ga60As20N22O93Sb20Si48", "method": "A stack is periodic, with two abrupt interfaces on Ga₂AsSb(001), and has no native oxide, interlayer, hydrogen or fixed charge. Both of the channel's faces end in Ga. The insulator has just enough extra anions to take the electrons of the faces' cut bonds. The channel is an unstrained, ordered cell of eight atoms, and not a random alloy. The insulator was melted and quenched between the faces by the learned potential PET-MAD, with every mass set to 25 u, under restraints that keep the channel whole, its back bonds free of anions, the anions apart and the film unpolarised. Then r²SCAN relaxed it for up to about eight steps at one k-point, with the channel's inner planes held, and lined up the two sides by the potentials at their atoms. The insulator's edges are medians over 6 cells of the glass alone, which PET-MAD quenched and r²SCAN relaxed. They are from PBE0 with 1/ε∞ of exact exchange, in one snapshot of PET-MAD's zero-point and 300 K vibrations. The channel's edges are HSE06's at r²SCAN's lattice, with the valence edge raised as spin–orbit coupling raises r²SCAN's. The code is our DFT code, but for the channel's lattice and spin–orbit shift and the glass's ε∞, which are VASP's.", "check_against_measurements": {"summary": "This method failed its check, against internal photoemission from one group on 12 channels and photoemission from seven groups on silicon. Between channels, a change in the insulator's conduction edge over the channel's valence edge was 0.68 eV off (root mean square), where 0.5 was allowed and predicting no change gives 0.70. A change of insulator was 0.69 eV off for electrons, against 0.64, and 0.87 for holes, against 0.92. Without silica, both were about twice as far off as predicting no change. Against internal photoemission, the conduction edges of insulators other than silica lay 0.5 eV too low on silicon, on average, and 0.5 eV too high on germanium. Barriers for holes were 0.7 eV too high on average, and Al₂O₃'s and HfO₂'s on silicon 0.9 to 2.3 eV too high. Nine of the alloy channels weren't compared, SiGe among them. The channel's gap, which the barrier for electrons subtracts, is unchecked, as are the density, the permittivity and the bonds.", "properties": {}}, "caveats": ["The potential feels no long-range field, and it sets where the ions near the interface end up, and so the interface's dipole. Melting eight pairs again in r²SCAN moved their mean barriers by up to 0.7 eV, and the standard errors leave that out.", "A stack has a gap if r²SCAN gives it over 0.3 eV at its one k-point. The others are averaged in, and the mean is unsound if they are the majority.", "By our own rule, a cell is partly crystallised if its cations' strongest Bragg peak is over half a perfect crystal's. Glassy ones have 0.15 to 0.4 of it, and some lie between.", "The hybrid's gaps of these glasses can miss those of real films by about 2 eV either way. Silica's is 9.9 eV against a measured 8.9 (Afanas'ev and Stesmans, 2000)."], "this_stack": {"electron_barrier_ev": 2.654, "hole_barrier_ev": 3.732, "r2scan_gap_at_one_k_point_ev": 1.14}, "mean_of_all_stacks": {"electron_barrier_ev": 2.849, "hole_barrier_ev": 3.535, "percent_with_a_gap": 90.0}, "partly_crystallised": false, "strongest_bragg_peak_of_the_cations": 0.202, "mean_atom_of_the_channel_faces": {"bonds_to_insulator_anions": 1.875, "bonds_to_insulator_cations": 0.188, "bonds_along_the_face": 0.0, "share_with_under_four_bonds": 0.25}, "largest_force_left_ev_angstrom": 0.099, "quench_ps": 13.8, "structure_from_learned_potential": {"lattice_angstrom": [[11.814, 0.0, 0.0], [0.0, 11.814, 0.0], [0.0, 0.0, 33.742]], "sites_fractional": [["Ga", 0.9787, 0.9754, 0.4165], ["Ga", 0.3125, 0.3195, 0.4375], ["Ga", 0.0205, 0.5122, 0.4243], ["Ga", 0.192, 0.7541, 0.4471], ["Ga", 0.5115, 0.9772, 0.4331], ["Ga", 0.72, 0.2703, 0.4359], ["Ga", 0.493, 0.5103, 0.4385], ["Ga", 0.6977, 0.7097, 0.4512], ["As", 0.144, 0.3745, 0.3923], ["Sb", 0.3786, 0.13, 0.3999], ["As", 0.1317, 0.8712, 0.3888], ["Sb", 0.3606, 0.6438, 0.3974], ["As", 0.6085, 0.3817, 0.3909], ["Sb", 0.8624, 0.1412, 0.3921], ["As", 0.6363, 0.8614, 0.3943], ["Sb", 0.8584, 0.6342, 0.3973], ["Ga", 0.0138, 0.2506, 0.3501], ["Ga", 0.2472, 0.006, 0.3501], ["Ga", 0.0036, 0.744, 0.35], ["Ga", 0.2516, 0.5116, 0.3498], ["Ga", 0.5081, 0.2466, 0.3497], ["Ga", 0.7406, 0.9988, 0.35], ["Ga", 0.5055, 0.7455, 0.3516], ["Ga", 0.7391, 0.5005, 0.3509], ["As", 0.125, 0.125, 0.3063], ["Sb", 0.375, 0.375, 0.3063], ["As", 0.125, 0.625, 0.3063], ["Sb", 0.375, 0.875, 0.3063], ["As", 0.625, 0.125, 0.3063], ["Sb", 0.875, 0.375, 0.3063], ["As", 0.625, 0.625, 0.3063], ["Sb", 0.875, 0.875, 0.3063], ["Ga", 0.0087, 0.0, 0.2626], ["Ga", 0.2413, 0.25, 0.2626], ["Ga", 0.0087, 0.5, 0.2626], ["Ga", 0.2413, 0.75, 0.2626], ["Ga", 0.5087, 0.0, 0.2626], ["Ga", 0.7413, 0.25, 0.2626], ["Ga", 0.5087, 0.5, 0.2626], ["Ga", 0.7413, 0.75, 0.2626], ["As", 0.125, 0.375, 0.2188], ["Sb", 0.375, 0.125, 0.2188], ["As", 0.125, 0.875, 0.2188], ["Sb", 0.375, 0.625, 0.2188], ["As", 0.625, 0.375, 0.2188], ["Sb", 0.875, 0.125, 0.2188], ["As", 0.625, 0.875, 0.2188], ["Sb", 0.875, 0.625, 0.2188], ["Ga", 0.0087, 0.25, 0.1751], ["Ga", 0.2413, 0.0, 0.1751], ["Ga", 0.0087, 0.75, 0.1751], ["Ga", 0.2413, 0.5, 0.1751], ["Ga", 0.5087, 0.25, 0.1751], ["Ga", 0.7413, 0.0, 0.1751], ["Ga", 0.5087, 0.75, 0.1751], ["Ga", 0.7413, 0.5, 0.1751], ["As", 0.125, 0.125, 0.1313], ["Sb", 0.375, 0.375, 0.1313], ["As", 0.125, 0.625, 0.1313], ["Sb", 0.375, 0.875, 0.1313], ["As", 0.625, 0.125, 0.1313], ["Sb", 0.875, 0.375, 0.1313], ["As", 0.625, 0.625, 0.1313], ["Sb", 0.875, 0.875, 0.1313], ["Ga", 0.9969, 0.0123, 0.0896], ["Ga", 0.2291, 0.2617, 0.087], ["Ga", 0.0098, 0.4993, 0.086], ["Ga", 0.256, 0.7301, 0.0881], ["Ga", 0.5108, 0.0031, 0.09], ["Ga", 0.7496, 0.2387, 0.086], ["Ga", 0.5042, 0.5087, 0.0823], ["Ga", 0.7367, 0.7492, 0.0871], ["As", 0.1282, 0.3899, 0.0388], ["Sb", 0.37, 0.1307, 0.0497], ["As", 0.1065, 0.8553, 0.0619], ["Sb", 0.3767, 0.6316, 0.0297], ["As", 0.6347, 0.3645, 0.043], ["Sb", 0.8773, 0.1189, 0.0346], ["As", 0.6231, 0.8814, 0.0468], ["Sb", 0.8663, 0.6171, 0.0423], ["Ga", 0.0054, 0.2723, 0.9954], ["Ga", 0.2347, 0.972, 0.0284], ["Ga", 0.0276, 0.7307, 0.0101], ["Ga", 0.25, 0.4942, 0.9762], ["Ga", 0.5272, 0.2273, 0.0042], ["Ga", 0.7338, 0.9785, 0.9937], ["Ga", 0.4861, 0.8224, 0.994], ["Ga", 0.7628, 0.4683, 0.9966], ["Si", 0.3193, 0.5992, 0.6383], ["O", 0.4827, 0.8171, 0.5487], ["N", 0.1109, 0.6907, 0.889], ["O", 0.5321, 0.4855, 0.6724], ["O", 0.9062, 0.7995, 0.8882], ["O", 0.9039, 0.8796, 0.5281], ["O", 0.0825, 0.2098, 0.9546], ["O", 0.7163, 0.9685, 0.4929], ["Si", 0.692, 0.8727, 0.7209], ["Si", 0.9618, 0.8654, 0.7258], ["Ga", 0.102, 0.9633, 0.805], ["O", 0.1498, 0.3534, 0.6587], ["O", 0.9355, 0.1509, 0.8388], ["O", 0.0122, 0.1423, 0.5599], ["Si", 0.9216, 0.3572, 0.493], ["O", 0.4901, 0.083, 0.6022], ["O", 0.1703, 0.7181, 0.7749], ["Si", 0.0668, 0.1971, 0.8318], ["O", 0.302, 0.7444, 0.8383], ["O", 0.8856, 0.3859, 0.968], ["Si", 0.3888, 0.9968, 0.7943], ["O", 0.6837, 0.1109, 0.8006], ["O", 0.4007, 0.2764, 0.6231], ["Si", 0.2338, 0.8053, 0.5188], ["Si", 0.6768, 0.099, 0.6686], ["N", 0.4395, 0.6263, 0.6141], ["Si", 0.4056, 0.5314, 0.9066], ["O", 0.8762, 0.3869, 0.5368], ["O", 0.0208, 0.0254, 0.9161], ["Ga", 0.0958, 0.1006, 0.7451], ["Si", 0.786, 0.9335, 0.6071], ["Si", 0.0386, 0.6708, 0.7779], ["Ga", 0.9595, 0.7728, 0.6438], ["N", 0.1348, 0.1175, 0.7986], ["Si", 0.7784, 0.4414, 0.8515], ["Ga", 0.4278, 0.6802, 0.5601], ["Si", 0.3554, 0.465, 0.5141], ["O", 0.9777, 0.2533, 0.6916], ["N", 0.0327, 0.9576, 0.7547], ["O", 0.6513, 0.1681, 0.4691], ["Si", 0.2134, 0.7933, 0.8711], ["O", 0.6761, 0.6736, 0.9017], ["O", 0.2436, 0.7225, 0.5605], ["O", 0.6121, 0.0829, 0.9871], ["Si", 0.7458, 0.7088, 0.6553], ["Si", 0.6447, 0.2312, 0.8187], ["O", 0.9752, 0.6984, 0.8203], ["O", 0.2154, 0.9066, 0.9808], ["O", 0.0798, 0.1408, 0.6339], ["Si", 0.9157, 0.4119, 0.9208], ["Si", 0.9955, 0.8946, 0.4932], ["O", 0.8249, 0.9012, 0.7221], ["O", 0.7231, 0.8992, 0.5659], ["O", 0.4454, 0.5549, 0.8613], ["N", 0.2673, 0.8335, 0.9142], ["O", 0.5689, 0.6997, 0.82], ["O", 0.8101, 0.4714, 0.898], ["O", 0.433, 0.5739, 0.5227], ["O", 0.8658, 0.6452, 0.6719], ["O", 0.8461, 0.1432, 0.5069], ["Ga", 0.4141, 0.4761, 0.7036], ["Si", 0.7668, 0.8685, 0.5217], ["Si", 0.1046, 0.5523, 0.4997], ["O", 0.0176, 0.2566, 0.4924], ["Si", 0.4085, 0.2179, 0.8462], ["Ga", 0.6712, 0.9625, 0.8099], ["O", 0.5063, 0.2536, 0.5534], ["O", 0.4006, 0.3712, 0.7396], ["N", 0.7179, 0.9267, 0.86], ["O", 0.7777, 0.1319, 0.8959], ["O", 0.0045, 0.4666, 0.4807], ["O", 0.8815, 0.2215, 0.6214], ["O", 0.1102, 0.6174, 0.4559], ["Si", 0.8563, 0.2518, 0.6683], ["O", 0.6155, 0.5846, 0.4557], ["N", 0.7742, 0.9333, 0.9389], ["Si", 0.5367, 0.1222, 0.5596], ["N", 0.64, 0.8565, 0.7673], ["Si", 0.8487, 0.2155, 0.8679], ["Si", 0.2854, 0.7725, 0.7915], ["Si", 0.9693, 0.1251, 0.6048], ["O", 0.1204, 0.4982, 0.8489], ["O", 0.4833, 0.9103, 0.8144], ["N", 0.5914, 0.2042, 0.6624], ["O", 0.794, 0.1429, 0.6887], ["O", 0.0189, 0.8562, 0.6829], ["O", 0.965, 0.7366, 0.7456], ["Si", 0.9807, 0.1389, 0.5138], ["O", 0.3033, 0.7343, 0.4858], ["N", 0.428, 0.9548, 0.9628], ["O", 0.9272, 0.2938, 0.8968], ["O", 0.2926, 0.3432, 0.9637], ["N", 0.4061, 0.7441, 0.7656], ["O", 0.6664, 0.5102, 0.8394], ["Si", 0.4667, 0.3736, 0.7816], ["O", 0.6653, 0.5371, 0.9639], ["N", 0.1056, 0.8682, 0.8484], ["Si", 0.5583, 0.5359, 0.6286], ["O", 0.608, 0.759, 0.9691], ["O", 0.2408, 0.0664, 0.9272], ["Si", 0.1328, 0.6565, 0.5813], ["O", 0.6134, 0.9906, 0.7024], ["Ga", 0.1539, 0.755, 0.9444], ["O", 0.4745, 0.6212, 0.9339], ["O", 0.7336, 0.7515, 0.5011], ["O", 0.9268, 0.8736, 0.4519], ["N", 0.2629, 0.5376, 0.9177], ["O", 0.4571, 0.4081, 0.9177], ["O", 0.3477, 0.2404, 0.888], ["O", 0.496, 0.5067, 0.7895], ["N", 0.4669, 0.2006, 0.9539], ["N", 0.3265, 0.6058, 0.6886], ["Si", 0.0112, 0.7637, 0.86], ["Si", 0.4498, 0.3421, 0.5834], ["O", 0.045, 0.5334, 0.7768], ["O", 0.7982, 0.3735, 0.672], ["O", 0.467, 0.8938, 0.4737], ["O", 0.5872, 0.3069, 0.7835], ["O", 0.3714, 0.0987, 0.8245], ["O", 0.9738, 0.4864, 0.6225], ["N", 0.11, 0.8154, 0.4963], ["Si", 0.5262, 0.794, 0.7891], ["O", 0.0638, 0.7446, 0.6069], ["Si", 0.4628, 0.9937, 0.7039], ["Si", 0.4348, 0.9157, 0.5197], ["Si", 0.5151, 0.0659, 0.9513], ["O", 0.4774, 0.0433, 0.5272], ["O", 0.7014, 0.0106, 0.6331], ["Si", 0.1362, 0.5446, 0.8937], ["O", 0.6665, 0.7647, 0.6916], ["Si", 0.6091, 0.6453, 0.9428], ["O", 0.0532, 0.3233, 0.8121], ["O", 0.1724, 0.1679, 0.7059], ["N", 0.0548, 0.591, 0.545], ["N", 0.4045, 0.4035, 0.4707], ["Ga", 0.9321, 0.9134, 0.9318], ["O", 0.5457, 0.4346, 0.5964], ["O", 0.3831, 0.3204, 0.8151], ["O", 0.6704, 0.1195, 0.5491], ["O", 0.01, 0.8118, 0.9622], ["O", 0.1244, 0.1884, 0.8758], ["O", 0.2217, 0.488, 0.5053], ["O", 0.8947, 0.4758, 0.8285], ["Si", 0.7168, 0.1018, 0.5044], ["O", 0.3506, 0.3979, 0.5568], ["Ga", 0.7456, 0.8005, 0.8907], ["O", 0.4293, 0.0263, 0.7496], ["Si", 0.7117, 0.0139, 0.9002], ["Ga", 0.8261, 0.5052, 0.6485], ["O", 0.1038, 0.3709, 0.5815], ["O", 0.5449, 0.2111, 0.8516], ["O", 0.0342, 0.0309, 0.4909], ["O", 0.9067, 0.0028, 0.6053], ["O", 0.298, 0.9222, 0.5287], ["Ga", 0.9812, 0.4577, 0.5653], ["N", 0.7547, 0.3, 0.8427], ["N", 0.1961, 0.5607, 0.6172], ["N", 0.6907, 0.5928, 0.6313], ["Si", 0.0998, 0.2262, 0.6712], ["Si", 0.4731, 0.1659, 0.6411], ["Ga", 0.3898, 0.734, 0.7111], ["O", 0.5805, 0.0365, 0.9106], ["O", 0.2736, 0.9153, 0.7904], ["Si", 0.1146, 0.1243, 0.9188], ["Si", 0.5454, 0.5671, 0.8293], ["N", 0.8123, 0.811, 0.63], ["O", 0.033, 0.4852, 0.9196], ["O", 0.4259, 0.8676, 0.6909], ["Si", 0.2942, 0.9478, 0.9434], ["O", 0.8291, 0.3566, 0.4591], ["Si", 0.1122, 0.436, 0.6228], ["Si", 0.3839, 0.2971, 0.9312], ["O", 0.1444, 0.6473, 0.9836], ["O", 0.407, 0.0816, 0.6735], ["Si", 0.0266, 0.4557, 0.8166]]}, "structure_after_r2scan": {"lattice_angstrom": [[11.814, 0.0, 0.0], [0.0, 11.814, 0.0], [0.0, 0.0, 33.742]], "sites_fractional": [["Ga", 0.9785, 0.9783, 0.4176], ["Ga", 0.3135, 0.3209, 0.4368], ["Ga", 0.0241, 0.5151, 0.4243], ["Ga", 0.1939, 0.7591, 0.4481], ["Ga", 0.5112, 0.978, 0.4323], ["Ga", 0.7235, 0.2732, 0.4363], ["Ga", 0.4976, 0.509, 0.4387], ["Ga", 0.7007, 0.7138, 0.4513], ["As", 0.1461, 0.3785, 0.3922], ["Sb", 0.3793, 0.1315, 0.4], ["As", 0.1308, 0.8743, 0.3895], ["Sb", 0.3627, 0.6454, 0.3991], ["As", 0.6102, 0.3826, 0.3909], ["Sb", 0.8633, 0.143, 0.3928], ["As", 0.6375, 0.8627, 0.3945], ["Sb", 0.8605, 0.6335, 0.3983], ["Ga", 0.0146, 0.2519, 0.3502], ["Ga", 0.2482, 0.0078, 0.3502], ["Ga", 0.0035, 0.7446, 0.3504], ["Ga", 0.2549, 0.5151, 0.3498], ["Ga", 0.509, 0.2475, 0.3496], ["Ga", 0.7419, 0.0005, 0.3501], ["Ga", 0.5059, 0.7467, 0.3517], ["Ga", 0.7405, 0.5018, 0.351], ["As", 0.125, 0.125, 0.3063], ["Sb", 0.375, 0.375, 0.3063], ["As", 0.125, 0.625, 0.3063], ["Sb", 0.375, 0.875, 0.3063], ["As", 0.625, 0.125, 0.3063], ["Sb", 0.875, 0.375, 0.3063], ["As", 0.625, 0.625, 0.3063], ["Sb", 0.875, 0.875, 0.3063], ["Ga", 0.0087, 0.0, 0.2626], ["Ga", 0.2413, 0.25, 0.2626], ["Ga", 0.0087, 0.5, 0.2626], ["Ga", 0.2413, 0.75, 0.2626], ["Ga", 0.5087, 0.0, 0.2626], ["Ga", 0.7413, 0.25, 0.2626], ["Ga", 0.5087, 0.5, 0.2626], ["Ga", 0.7413, 0.75, 0.2626], ["As", 0.125, 0.375, 0.2188], ["Sb", 0.375, 0.125, 0.2188], ["As", 0.125, 0.875, 0.2188], ["Sb", 0.375, 0.625, 0.2188], ["As", 0.625, 0.375, 0.2188], ["Sb", 0.875, 0.125, 0.2188], ["As", 0.625, 0.875, 0.2188], ["Sb", 0.875, 0.625, 0.2188], ["Ga", 0.0087, 0.25, 0.1751], ["Ga", 0.2413, 0.0, 0.1751], ["Ga", 0.0087, 0.75, 0.1751], ["Ga", 0.2413, 0.5, 0.1751], ["Ga", 0.5087, 0.25, 0.1751], ["Ga", 0.7413, 0.0, 0.1751], ["Ga", 0.5087, 0.75, 0.1751], ["Ga", 0.7413, 0.5, 0.1751], ["As", 0.125, 0.125, 0.1313], ["Sb", 0.375, 0.375, 0.1313], ["As", 0.125, 0.625, 0.1313], ["Sb", 0.375, 0.875, 0.1313], ["As", 0.625, 0.125, 0.1313], ["Sb", 0.875, 0.375, 0.1313], ["As", 0.625, 0.625, 0.1313], ["Sb", 0.875, 0.875, 0.1313], ["Ga", 0.9962, 0.0131, 0.0897], ["Ga", 0.2286, 0.2628, 0.0869], ["Ga", 0.0092, 0.5007, 0.0862], ["Ga", 0.2564, 0.7301, 0.0884], ["Ga", 0.5079, 0.0061, 0.0903], ["Ga", 0.7484, 0.24, 0.086], ["Ga", 0.5042, 0.5104, 0.0825], ["Ga", 0.736, 0.7504, 0.0872], ["As", 0.1304, 0.3948, 0.0387], ["Sb", 0.3681, 0.1314, 0.0487], ["As", 0.105, 0.8535, 0.0622], ["Sb", 0.3796, 0.637, 0.0296], ["As", 0.6334, 0.3675, 0.0433], ["Sb", 0.8799, 0.1233, 0.0343], ["As", 0.6246, 0.8867, 0.0475], ["Sb", 0.8653, 0.6187, 0.0423], ["Ga", 0.0065, 0.278, 0.9958], ["Ga", 0.2343, 0.9698, 0.0293], ["Ga", 0.0262, 0.7311, 0.0099], ["Ga", 0.2517, 0.5017, 0.9773], ["Ga", 0.525, 0.2315, 0.0053], ["Ga", 0.7352, 0.9848, 0.9944], ["Ga", 0.4916, 0.8277, 0.9945], ["Ga", 0.762, 0.4703, 0.997], ["Si", 0.3226, 0.6035, 0.6383], ["O", 0.4873, 0.8142, 0.5468], ["N", 0.1127, 0.6976, 0.8908], ["O", 0.5223, 0.4776, 0.6692], ["O", 0.9066, 0.8042, 0.8898], ["O", 0.9023, 0.886, 0.5288], ["O", 0.0851, 0.217, 0.9551], ["O", 0.715, 0.975, 0.4941], ["Si", 0.6907, 0.8778, 0.7216], ["Si", 0.9607, 0.8677, 0.7273], ["Ga", 0.1012, 0.9683, 0.8065], ["O", 0.1508, 0.3572, 0.6603], ["O", 0.937, 0.1585, 0.8391], ["O", 0.0083, 0.1467, 0.5607], ["Si", 0.9237, 0.3622, 0.4932], ["O", 0.4912, 0.0861, 0.6028], ["O", 0.1698, 0.7264, 0.7751], ["Si", 0.0691, 0.2022, 0.8328], ["O", 0.3011, 0.7485, 0.8388], ["O", 0.887, 0.3904, 0.9685], ["Si", 0.3882, 0.0044, 0.7957], ["O", 0.6829, 0.1173, 0.8026], ["O", 0.4029, 0.2808, 0.6224], ["Si", 0.2341, 0.8096, 0.5206], ["Si", 0.6771, 0.102, 0.6696], ["N", 0.4408, 0.6265, 0.6126], ["Si", 0.4078, 0.5375, 0.9078], ["O", 0.8794, 0.3915, 0.5372], ["O", 0.0227, 0.0303, 0.9176], ["Ga", 0.0957, 0.1031, 0.7463], ["Si", 0.7865, 0.9355, 0.6084], ["Si", 0.0393, 0.6763, 0.7796], ["Ga", 0.959, 0.7731, 0.6453], ["N", 0.1349, 0.122, 0.7993], ["Si", 0.7806, 0.4486, 0.8523], ["Ga", 0.4297, 0.6789, 0.5587], ["Si", 0.3573, 0.4653, 0.5127], ["O", 0.9764, 0.2589, 0.6922], ["N", 0.0315, 0.9608, 0.756], ["O", 0.651, 0.1757, 0.4704], ["Si", 0.2146, 0.7988, 0.8721], ["O", 0.6763, 0.6786, 0.9024], ["O", 0.2451, 0.7266, 0.5622], ["O", 0.6155, 0.0902, 0.9873], ["Si", 0.7439, 0.7118, 0.6563], ["Si", 0.6452, 0.2385, 0.8202], ["O", 0.9774, 0.7037, 0.8221], ["O", 0.2245, 0.9023, 0.9816], ["O", 0.0779, 0.1461, 0.6346], ["Si", 0.9179, 0.4186, 0.9217], ["Si", 0.9954, 0.8993, 0.4943], ["O", 0.8242, 0.9035, 0.7224], ["O", 0.7227, 0.904, 0.5671], ["O", 0.4493, 0.5609, 0.8626], ["N", 0.2725, 0.8399, 0.9143], ["O", 0.5687, 0.7081, 0.8213], ["O", 0.8129, 0.4787, 0.8987], ["O", 0.4353, 0.5745, 0.5206], ["O", 0.8636, 0.6484, 0.6734], ["O", 0.8463, 0.1487, 0.5063], ["Ga", 0.4151, 0.4834, 0.7048], ["Si", 0.7653, 0.8743, 0.5225], ["Si", 0.1077, 0.5554, 0.4996], ["O", 0.0191, 0.2607, 0.493], ["Si", 0.4087, 0.2264, 0.8474], ["Ga", 0.6729, 0.9679, 0.8111], ["O", 0.5012, 0.2523, 0.5522], ["O", 0.4039, 0.3789, 0.7408], ["N", 0.7203, 0.9317, 0.8609], ["O", 0.7823, 0.1378, 0.8967], ["O", 0.0078, 0.4698, 0.4805], ["O", 0.8785, 0.2246, 0.6224], ["O", 0.1105, 0.6232, 0.4562], ["Si", 0.8547, 0.2557, 0.6694], ["O", 0.6204, 0.5871, 0.4538], ["N", 0.7748, 0.9383, 0.9391], ["Si", 0.5384, 0.1233, 0.5601], ["N", 0.6391, 0.8631, 0.768], ["Si", 0.8511, 0.2229, 0.8686], ["Si", 0.2852, 0.7792, 0.7925], ["Si", 0.9673, 0.1292, 0.6058], ["O", 0.1215, 0.5061, 0.8506], ["O", 0.4828, 0.9178, 0.8154], ["N", 0.5935, 0.2074, 0.6621], ["O", 0.7937, 0.1462, 0.69], ["O", 0.0183, 0.8566, 0.6844], ["O", 0.963, 0.7395, 0.7474], ["Si", 0.9802, 0.1438, 0.5143], ["O", 0.3024, 0.7368, 0.4877], ["N", 0.4339, 0.9602, 0.9632], ["O", 0.9306, 0.3016, 0.897], ["O", 0.2955, 0.3508, 0.9649], ["N", 0.4058, 0.7512, 0.7665], ["O", 0.6704, 0.5194, 0.8395], ["Si", 0.4683, 0.3818, 0.783], ["O", 0.6652, 0.538, 0.9638], ["N", 0.106, 0.8735, 0.8498], ["Si", 0.5576, 0.5352, 0.6274], ["O", 0.6137, 0.7612, 0.9705], ["O", 0.2422, 0.0704, 0.9299], ["Si", 0.1347, 0.6585, 0.5823], ["O", 0.6124, 0.9963, 0.7036], ["Ga", 0.1599, 0.766, 0.9468], ["O", 0.4758, 0.6274, 0.9353], ["O", 0.7315, 0.7578, 0.5016], ["O", 0.9283, 0.8758, 0.4529], ["N", 0.2655, 0.5434, 0.9186], ["O", 0.4598, 0.4145, 0.9188], ["O", 0.3471, 0.2489, 0.889], ["O", 0.4984, 0.5148, 0.7906], ["N", 0.4692, 0.2068, 0.954], ["N", 0.3324, 0.6138, 0.6885], ["Si", 0.0122, 0.7693, 0.862], ["Si", 0.4505, 0.3444, 0.5822], ["O", 0.0486, 0.5391, 0.7782], ["O", 0.797, 0.3774, 0.6732], ["O", 0.4624, 0.8962, 0.4726], ["O", 0.5879, 0.3137, 0.7848], ["O", 0.3714, 0.1069, 0.8257], ["O", 0.9742, 0.49, 0.6235], ["N", 0.1107, 0.8214, 0.498], ["Si", 0.5255, 0.8017, 0.7903], ["O", 0.0623, 0.7442, 0.6079], ["Si", 0.4614, 0.0027, 0.7051], ["Si", 0.4377, 0.9149, 0.5193], ["Si", 0.519, 0.073, 0.9515], ["O", 0.4872, 0.0395, 0.5275], ["O", 0.7021, 0.0103, 0.6353], ["Si", 0.1382, 0.552, 0.8955], ["O", 0.6641, 0.7701, 0.6921], ["Si", 0.611, 0.6486, 0.9437], ["O", 0.059, 0.3295, 0.8138], ["O", 0.1702, 0.17, 0.7066], ["N", 0.0609, 0.5916, 0.5455], ["N", 0.4077, 0.4021, 0.47], ["Ga", 0.9333, 0.9183, 0.933], ["O", 0.549, 0.4362, 0.5939], ["O", 0.3837, 0.3285, 0.816], ["O", 0.673, 0.127, 0.5505], ["O", 0.0131, 0.819, 0.9635], ["O", 0.1269, 0.1896, 0.8766], ["O", 0.2241, 0.4883, 0.5027], ["O", 0.8973, 0.4804, 0.8291], ["Si", 0.7163, 0.1086, 0.5053], ["O", 0.3511, 0.4015, 0.556], ["Ga", 0.745, 0.8076, 0.8935], ["O", 0.4286, 0.0349, 0.7509], ["Si", 0.7146, 0.0206, 0.9005], ["Ga", 0.8264, 0.5087, 0.6498], ["O", 0.1049, 0.3729, 0.5833], ["O", 0.5447, 0.2204, 0.8529], ["O", 0.0336, 0.0358, 0.4914], ["O", 0.9067, 0.0057, 0.6067], ["O", 0.3024, 0.9247, 0.5301], ["Ga", 0.9847, 0.4603, 0.566], ["N", 0.7556, 0.307, 0.8439], ["N", 0.198, 0.5634, 0.6183], ["N", 0.6887, 0.5937, 0.6334], ["Si", 0.0987, 0.2307, 0.6723], ["Si", 0.474, 0.1714, 0.6412], ["Ga", 0.3891, 0.7429, 0.7121], ["O", 0.5836, 0.045, 0.9106], ["O", 0.2739, 0.922, 0.7917], ["Si", 0.1169, 0.1287, 0.9202], ["Si", 0.5481, 0.5751, 0.8305], ["N", 0.8124, 0.8117, 0.6305], ["O", 0.0347, 0.4924, 0.9213], ["O", 0.4236, 0.877, 0.6921], ["Si", 0.3003, 0.952, 0.9441], ["O", 0.8313, 0.3619, 0.4593], ["Si", 0.1129, 0.4397, 0.6243], ["Si", 0.3859, 0.3042, 0.9322], ["O", 0.1451, 0.6514, 0.9837], ["O", 0.407, 0.0911, 0.6746], ["Si", 0.0299, 0.4614, 0.8181]]}, "definitions": "The barrier for holes is the channel's valence edge less the insulator's, and that for electrons is the insulator's conduction edge less the channel's. By our own rule, the glass's valence edge passes over one filled level for every 20 anions, which in oxides usually puts it 0.2 to 0.7 eV under the highest, and with nitrogen can put it further. Its conduction edge passes over up to as many empty levels that are spread over fewer than ten atoms.", "run_times": ["r²SCAN and HSE06 on the channel's crystal in our DFT code (8 atoms): 91 s on 16 vCPUs (AMD EPYC).", "melt, quench and vibrations of the glass with PET-MAD, 6 runs (120 atoms): 1,147 to 1,505 s each on 4 vCPUs (Intel Xeon).", "r²SCAN relaxation of the glass in our DFT code, 6 runs (120 atoms): 167 to 395 s each on 16 vCPUs (AMD EPYC).", "levels of the glass in our DFT code, once with HSE06 and twice with dielectric-dependent PBE0, 6 runs (120 atoms): 233 to 493 s each on 16 vCPUs (AMD EPYC, Intel Xeon).", "melt and quench of the insulator on the channel with PET-MAD, 10 runs (263 atoms): 577 to 1,723 s each on 16 vCPUs (AMD EPYC, Intel Xeon).", "r²SCAN relaxation of the stack in our DFT code, 10 runs (263 atoms): 332 to 849 s each on 16 vCPUs (Intel Xeon)."]}